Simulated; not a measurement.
{"formula": "ZnMn2O4", "space_group": "I4_1/amd", "property": "relaxed structure and formation energy", "method": {"name": "r²SCAN+U (U = 1.7 eV on Mn)", "program": "dft", "known_error": "On oxides and halides with a U in our tests, it missed measured formation enthalpies by 0.03 eV per atom and volumes by 1% on average. Its competing phases and elements may have used any of our builds. Put on one zero, their energies agreed within 0.13 meV per atom in nine of ten, but about one magnetic run in fifty ended in another state."}, "notes": ["A learned potential took the relaxation's first steps, and DFT finished it. No distortion of lower symmetry was looked for, except any that an order of spins or orbitals brings, so the crystal may be unstable against one.", "The hull is built from a list of measured and predicted phases of these elements, in the same method. Most of those were relaxed by a learned potential and then loosely by DFT, which in a few left the potential's cell as it was.", "The energies of the metals with a U, and of O₂, F₂ and Cl₂, each have a shift that is fitted to measured formation enthalpies.", "The formation energy is relative to hcp Zn, Mn's fitted energy and O₂'s fitted energy.", "In our tests on oxides, the gap in r²SCAN with a U missed measured ones by 0.5 eV on average, and was about as often too wide as too narrow.", "r²SCAN+U can choose the wrong magnetic order, or give one to a crystal that really has none."], "caution": "Some of these results are doubtful; see the notes after them.", "structure": {"origin_choice": 2, "cell": {"a": 5.721, "c": 9.265}, "sites": [["Zn", "4a", 0, 0.75, 0.125], ["Mn", "8d", 0, 0, 0.5], ["O", "16h", 0, 0.0237, 0.2546]], "relaxed_in": "r²SCAN+U (U = 1.7 eV on Mn)", "before_relaxation": {"source": "a measured one from the Crystallography Open Database", "space_group": "I4_1/amd", "origin_choice": 2, "cell": {"a": 5.722, "c": 9.236}, "sites": [["Zn", "4a", 0, 0.75, 0.125], ["Mn", "8d", 0, 0, 0.5], ["O", "16h", 0, 0.023, 0.261]]}}, "values": {"formation_energy_eV_per_atom": -1.97, "energy_above_hull_meV_per_atom": 0, "band_gap_eV": 1.48, "gap_is_direct": false, "least_direct_gap_eV": 1.56, "density_g_per_cm3": 5.24, "volume_Å3_per_atom": 10.83, "magnetic_order": "antiferromagnetic", "kind_of_order_is_decided_in_this_method": true, "net_moment_μB_per_formula_unit": 0.0, "dimensions_of_bonding": 3, "is_polar": false, "nearest_neighbours_Å": {"Mn–O": 1.93, "Zn–O": 1.97}, "neighbours": {"Zn": "4 O at 1.97 Å [ZnO₄ tetrahedron, angles 105 to 112°]", "Mn": "6 O (4 at 1.93 and 2 at 2.28 Å) [MnO₆ octahedron, uneven bonds, angles 84 to 96°]", "O": "3 Mn (2 at 1.93 and 1 at 2.28 Å) and 1 Zn at 1.97 Å"}, "shortest_distances_of_other_pairs_Å": {"Mn–Mn": 2.86, "Zn–Mn": 3.4, "Zn–Zn": 3.68}, "lowest_mixture_of_other_formulas": [{"formula": "Zn3Mn9O16", "space_group": "P-4m2", "share_of_atoms": 0.8, "formation_energy_eV_per_atom": -1.992, "structure_is_from": "the Materials Project"}, {"formula": "Zn2MnO4", "space_group": "P4_322", "share_of_atoms": 0.2, "formation_energy_eV_per_atom": -1.81, "structure_is_by_analogy": true}], "energy_above_that_mixture_meV_per_atom": -14}, "measured": ["Measured at an unlisted temperature: a = 5.722 Å and c = 9.236 Å (Annales de Chimie, page 301, 1972; COD 9012842). The relaxed volume is 0.3% larger. In the measured cell, the relaxed fractional coordinates put every atom within 0.06 Å of its measured place.", "The measured magnetic order is antiferromagnetic, two-dimensional, with k = (0.526, 1, 0), down to 0.3 K, by neutron diffraction, on a single crystal and a powder (Disseler et al., Scientific Reports, 2015).", "The measured Néel temperature is 64.5 K, for two-dimensional order, by neutron diffraction, on a single crystal (Disseler et al., Scientific Reports, 2015).", "The measured direction of the moments is along c, by neutron diffraction, on a single crystal (Disseler et al., Scientific Reports, 2015).", "The measured standard entropy is 21.39 J/(K·mol of atoms), at 298 K (assessed by Robie and Hemingway, U.S. Geological Survey Bulletin 2131, 1995).", "The measured highest Raman-active phonon that isn't an LO mode is 679 cm⁻¹, at room temperature, by Raman scattering, on grains segregated in a Mn-doped ZnO ceramic (Almeida Lage et al., arXiv:2009.14778, 2020).", "A real order can be non-collinear, or repeat over a longer distance than any of the few arrangements that are calculated.", "Measured: band gap 1.7 eV (spinel, p-type).", "Measured: density 5.18 g/cm³ (hetaerolite, tetragonal, specific gravity of mineral).", "Measured: density 5.18 g/cm³ (hetaerolite).", "Measured: density 5.2 g/cm³ (hetaerolite).", "Measured: formation enthalpy -1337 kJ/mol, or -1.9796 eV/atom (hetaerolite, 298.15 K).", "Measured: formation enthalpy -1337 kJ/mol (hetaerolite, 298.15 K).", "Measured: volume 10.80 Å³/atom (diffraction)."], "notes_on_the_results": {"notes": ["Through its 4 O, Zn shares corners with 12 Mn. Through its 6 O, Mn shares edges with 6 Mn, and corners with 6 Zn.", "Another structure of this formula, one from the Materials Project in space group I4_1/a, lies 19 meV per atom above the crystal.", "The relaxed crystal is itself among the listed phases, one from the Materials Project, and the Materials Project or the COD lists a sample in its space group.", "In its magnetic order, a distortion strains the crystal by up to 0.4%, which is averaged out in the structure that is given.", "Occupations of the d shells' natural orbitals, out of 1 for each spin, with U = 1.7 eV on Mn: Mn, majority 1.00 × 2, 0.99, 0.98, 0.46 and minority 0.26, 0.14, 0.09, 0.07 × 2.", "The electrons with a U may settle in several states, and this is the lowest that a search found in this cell.", "The band gap is indirect, from a point near k = (0.29, 0.29, 0.4) to a point near k = (0.48, 0.48, 0.55). The least direct gap lies at a point near k = (0.47, 0.47, 0.5). Here k is in the reciprocal axes of the conventional cell."]}, "run_times": {"relaxation_and_ground_state": ["r²SCAN+U single point, 14 runs (spin-polarised): from 8 s (14 atoms, 4×4×4 k-mesh, light settings) to 26 s (28 atoms, 32 k-points, light settings) on 4 vCPUs, summing to 3.5 min.", "r²SCAN+U single point (14 atoms, 245 k-points, spin-polarised): 17 s on 16 vCPUs (AMD EPYC).", "r²SCAN+U search for the lowest filling of the orbitals, 2 runs (14 atoms, 16 k-points, spin-polarised, light settings): 10 to 27 s each on 4 vCPUs (Intel Xeon).", "r²SCAN+U relaxation (14 atoms, 75 k-points, spin-polarised, 6 steps): 25 s on 4 vCPUs (Intel Xeon).", "r²SCAN+U relaxation (14 atoms, 75 k-points, spin-polarised, 5 steps): 15 s on 16 vCPUs (Intel Xeon).", "r²SCAN+U single point with band energies, 3 runs (14 atoms, 245 k-points, spin-polarised): from 8 s (bands at 55 k-points) to 12 s (bands at 137 k-points) on 16 vCPUs (AMD EPYC), summing to 30 s.", "Together these used 35 vCPU-minutes."]}}